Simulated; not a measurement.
{"formula": "AgInO2", "space_group": "R-3m", "property": "relaxed structure and ground state", "method": {"name": "r²SCAN+D3", "program": "dft", "in_general": "The crystal is relaxed with density functional theory in a plane-wave PAW code, using r²SCAN+D3, with spin. That is r²SCAN, a meta-GGA functional, with the D3(BJ) correction for dispersion forces. DFT starts from a learned potential's guess (PET-MAD or PET-OMat) where that lies near the starting structure, and from the starting structure too where the guess goes far. A few collinear magnetic orders are tried wherever a moment survives, and the relaxation keeps the starting symmetry unless such an order lowers it. All this is at 0 K, for perfectly ordered crystals, without zero-point energy, spin–orbit coupling or a Hubbard U. D3 adds an attraction between pairs of atoms, whose strength goes by their elements and their numbers of neighbours. It is used with Becke–Johnson damping and without its three-body term. D4 has one, but its pair terms differ too, since they depend on charges and have other fitted numbers. In the binding between layers, chains or molecules, that difference outweighed the triples in about half of 38 crystals that we compared. For some elements the pairs' strength can change abruptly with the number of neighbours, which put steps of up to 75 meV per atom in the energies of their measured crystals as we scaled the cells. Such steps turned up with Cr, Mn, Fe, Co, Ni, Ge, Mo, Tc, Ru, Pd, In, Sn, W, Re, Tl and Pb, though seldom with some of them."}, "notes": ["The dispersion term of r²SCAN+D3 can change abruptly with an atom's number of neighbours. As we scaled measured crystals' cells, this put steps of up to 5 meV per atom in the energies of some with In. We didn't check this crystal or its elements' references for such a step. One could make its cell and energy wrong."], "structure": {"cell": {"a": 3.269, "c": 18.922}, "sites": [["Ag", "3a", 0, 0, 0], ["In", "3b", 0, 0, 0.5], ["O", "6c", 0, 0, 0.1098]], "relaxed_in": "r²SCAN+D3", "starting_structure": "a measured one from the Crystallography Open Database", "before_relaxation": {"space_group": "R-3m", "cell": {"a": 3.277, "c": 18.878}, "sites": [["Ag", "3a", 0, 0, 0], ["In", "3b", 0, 0, 0.5], ["O", "6c", 0, 0, 0.11]]}}, "values": {"volume_Å3_per_atom": 14.59, "density_g_per_cm3": 7.25, "formation_energy_eV_per_atom": -1.255, "band_gap_eV": 0.75, "least_direct_gap_eV": 1.54, "magnetic_order": "none"}, "measured": ["Measured at an unlisted temperature: a = 3.277 Å and c = 18.878 Å (Köhler and Jansen, Journal of Solid State Chemistry, 1987; COD 1509397). The relaxed volume is 0.3% smaller. In the measured cell, the relaxed fractional coordinates put every atom within 0.01 Å of its measured place."], "notes_on_the_results": {"notes": ["Relaxed AgInO₂: space group R-3m, 4 atoms in the primitive cell, 14.59 Å³ per atom, 7.25 g/cm³", "Neighbours: Ag has 2 O at 2.08 Å (180° apart). In has 6 O at 2.17 Å [InO₆ octahedron, angles 82 to 98°]. O has 1 Ag at 2.08 Å and 3 In at 2.17 Å. The shortest Ag–Ag distance is 3.27 Å, In–In 3.27 Å and Ag–In 3.68 Å.", "Formation energy: −1.255 eV per atom, from fcc Ag (space group Fm-3m), fcc In (space group Fm-3m, not its usual form) and O₂ molecules.", "Magnetism: no moments. No lower state came from starting with parallel or opposed spins.", "Band gap (r²SCAN+D3): 0.75 eV, indirect, from a point near k = (0.12, 0.44, 1) to Γ. The least direct gap is 1.54 eV, at Γ. Here k is in the reciprocal axes of the conventional cell."]}, "run_times": {"this_calculation": ["r²SCAN+D3 single point, 5 runs: from 3 s (4 atoms, 256 k-points, light settings) to 5 s (8 atoms, 128 k-points, spin-polarised, light settings) on 4 vCPUs (AMD EPYC), summing to 20 s.", "r²SCAN+D3 relaxation (4 atoms, 432 k-points, 5 steps): 5 s on 4 vCPUs (AMD EPYC).", "r²SCAN+D3 single point with band energies, 2 runs (4 atoms, 400 k-points): 3 s (bands at 33 k-points) and 5 s (bands at 214 k-points) on 4 vCPUs (AMD EPYC).", "s-dftd3, D3 dispersion energies at several volumes (4 atoms): 1 s on 4 vCPUs (Intel Xeon).", "Together these used 2.3 vCPU-minutes."]}}